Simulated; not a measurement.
{"formula": "GeSiTe3", "space_group": "P-31m", "property": "surface energy and work function", "of": {"face": "(1 0 -1 0)", "termination": "2 Te, with Ge at 0.09 Å beneath it as cut"}, "method": {"name": "r²SCAN+rVV10 on a slab", "program": "dft", "known_error": "In our r²SCAN tests, work functions were 0.2 eV too low on average and up to 0.7 (37 faces of 16 crystals), and five elements' mean surface energies within 21% of measurement; compounds' are untested."}, "notes": ["The surface stress is rough: in our test on one face of a metal, it went from 0.8 to 1.9 N/m with the mesh and the thickness.", "Layers, chains or molecules can stay where the learned potential left them, with forces under the limit, so the outer atoms' moves are unsure.", "The cut breaks 8.2 Ge–Te (2.93 Å) bonds per nm², for the two new faces together.", "The slab is bare and stoichiometric. A learned potential (PET-OMat) chose its cut and starting positions, from which r²SCAN+rVV10 relaxed it. A reconstruction may have been missed, and no other thickness was tried.", "The values leave out spin–orbit coupling."], "structure": {"cell": {"a": 6.88, "c": 7.074}, "sites": [["Ge", "2c", "1/3", "2/3", 0], ["Si", "2e", 0, 0, 0.1633], ["Te", "6k", 0.3491, 0, 0.2659]], "relaxed_in": "r²SCAN+rVV10", "starting_structure": "a calculated one from the Open Quantum Materials Database", "slab": {"atoms": 30, "thickness_A": 17.9, "surface_cell": {"a": 6.88, "b": 7.07, "gamma": 90.0}}}, "values": {"surface_energy_J_per_m2": 0.35, "work_function_eV": 4.73, "tensile_surface_stress_averaged_over_directions_N_per_m": 0.3, "outer_atoms_move_out_from_slab_middle_A": {"Te": 0.31}}, "ground_state": {"method": "r²SCAN+rVV10", "program": "dft", "energy_above_hull_meV_per_atom": 10, "magnetic_order": "none"}, "run_times": {"this_property": ["The learned potential PET-OMat, first guess at the structure, which DFT may not use (10 atoms): 14 s on 4 vCPUs (AMD EPYC).", "The learned potential PET-OMat, screening and relaxations of candidate slabs, 3 runs (at most 112 atoms): from 57 s (1 face) to 6.7 min (13 faces) on 16 vCPUs (AMD EPYC), summing to 8.8 min.", "r²SCAN+rVV10 relaxation in a fixed cell, 3 runs (cell with vacuum): from 14 s (20 atoms, 36 k-points, 5 steps) to 56 s (30 atoms, 36 k-points, 5 steps) on 16 vCPUs (AMD EPYC), summing to 2.1 min.", "r²SCAN+rVV10 single point, 6 runs: from 11 s (10 atoms, 640 k-points) to 56 s (30 atoms, 48 k-points, cell with vacuum) on 16 vCPUs (AMD EPYC), summing to 3.1 min.", "Together these used 3.7 vCPU-hours.", "These runs were for 3 cuts of its faces together."]}}